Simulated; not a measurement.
{"formula": "Ca2(PO4)Cl", "space_group": "Pbcm", "property": "Seebeck coefficient against doping and temperature", "of": {"carriers": "electrons"}, "method": {"name": "Boltzmann equation at a constant relaxation time, on r²SCAN's bands with spin–orbit coupling", "program": "The DFT code and BoltzTraP2 26.3.1", "known_error": "In our only tests with gaps over 1 eV in r²SCAN, on three oxides and TiCoSb, whose gaps reach 2.2 eV, it fell short of all 14 measured coefficients, typically by a third. Our checks add no k-points between the lines that a note describes, so a value can occasionally be off by several times what they show, above all where many bands cross near an edge, as in a supercell."}, "notes": ["Each mass is that of one parabolic band with as many electrons and the same conductivity or Seebeck coefficient.", "The values without an axis are for grains of all orientations side by side.", "While one sign of carrier conducts, the coefficient depends on how the relaxation time changes with energy, and not on its length. The second set of values has scattering in proportion to the density of states, which in doped crystals missed measurements by more, nearly always falling short, and sometimes had the wrong sign.", "The highest power factor is sought among the dopings of 10¹⁷ to 10²¹ per cm³ that give the coefficient the carriers' own sign, and leave the Fermi level within 0.5 eV of the gap.", "Doping only moves the Fermi level in the static crystal's bands, which is crude at 10²¹ per cm³. Phonon drag and polarons are left out, and whether the crystal can be so doped or so heated isn't calculated.", "The remaining notes are on the crystal's structure and ground state.", "The gap in r²SCAN is typically 20 to 30% too narrow, by our tests."], "structure": {"cell": {"a": 6.169, "b": 6.984, "c": 10.798}, "sites": [["Ca", "4c", 0.1323, 0.25, 0], ["Ca", "4d", 0.37, 0.5286, 0.25], ["P", "4c", 0.6358, 0.25, 0], ["O", "8e", 0.217, 0.576, 0.0231], ["O", "8e", 0.4878, 0.2284, 0.6151], ["Cl", "4d", 0.0124, 0.2878, 0.25]], "relaxed_in": "r²SCAN", "starting_structure": "a measured one from the Crystallography Open Database"}, "values": {"net_doping_per_cm3": [1e+18, 1e+19, 1e+20, 1e+21], "seebeck_coefficient_microvolt_per_K": {"300 K": [-418, -226, -76, -23], "600 K": [-509, -313, -137, -43], "900 K": [-565, -368, -183, -63]}, "seebeck_coefficient_with_scattering_by_density_of_states_microvolt_per_K": {"300 K": [-371, -182, -46, 41], "600 K": [-457, -262, -91, 38], "900 K": [-507, -310, -125, 25]}, "seebeck_coefficient_by_axis_microvolt_per_K": {"a": {"300 K": [-418, -226, -77, -19], "600 K": [-510, -315, -138, -33], "900 K": [-566, -369, -184, -52]}, "b": {"300 K": [-418, -227, -77, -28], "600 K": [-511, -315, -139, -55], "900 K": [-570, -373, -189, -78]}, "c": {"300 K": [-416, -224, -74, -22], "600 K": [-505, -309, -132, -38], "900 K": [-559, -362, -176, -54]}}, "conductivity_over_relaxation_time_1e18_per_ohm_m_s": {"300 K": [0.049, 0.49, 4.6, 28], "600 K": [0.046, 0.46, 4.3, 26], "900 K": [0.043, 0.42, 4.0, 24]}, "conductivity_over_relaxation_time_by_axis_1e18_per_ohm_m_s": {"a": {"300 K": [0.053, 0.52, 4.9, 31], "600 K": [0.05, 0.5, 4.7, 29], "900 K": [0.046, 0.46, 4.3, 25]}, "b": {"300 K": [0.052, 0.52, 4.9, 33], "600 K": [0.05, 0.49, 4.7, 32], "900 K": [0.046, 0.46, 4.4, 29]}, "c": {"300 K": [0.043, 0.42, 3.8, 20], "600 K": [0.039, 0.39, 3.6, 19], "900 K": [0.035, 0.35, 3.2, 17]}}, "fermi_level_above_the_conduction_band_bottom_eV": {"300 K": [-0.06, 0.01, 0.13, 0.49], "600 K": [-0.18, -0.05, 0.11, 0.46], "900 K": [-0.32, -0.14, 0.08, 0.42]}, "conductivity_mass_in_electron_masses": {"300 K": [0.57, 0.58, 0.62, 0.99], "600 K": [0.61, 0.61, 0.65, 1.1], "900 K": [0.66, 0.67, 0.71, 1.2]}, "seebeck_mass_in_electron_masses": {"300 K": [0.55, 0.56, 0.57, 0.77], "600 K": [0.57, 0.57, 0.58, 0.72], "900 K": [0.58, 0.58, 0.6, 0.72]}, "highest_power_factor_over_relaxation_time_1e10_W_per_m_K2_s": {"300 K": 3.0, "600 K": 8.1, "900 K": 14}, "doping_at_that_power_factor_per_cm3": {"300 K": 4e+19, "600 K": 1e+20, "900 K": 2e+20}, "seebeck_coefficient_at_that_power_factor_microvolt_per_K": {"300 K": -131, "600 K": -139, "900 K": -144}, "gap_of_these_bands_eV": 6.12}, "ground_state": {"method": "r²SCAN", "program": "dft", "energy_above_hull_meV_per_atom": 0, "magnetic_order": "none"}, "notes_on_the_results": {"notes": ["The bands have a gap of 6.12 eV, against a gap of 6.12 eV without spin–orbit coupling.", "Within 0.3 eV of their bottom, the conduction bands have minima at Γ (one valley).", "The sums count the calculated bands' states within 1.2 eV of the band edges, with BoltzTraP2's limit on the Fermi function's argument (fd._FD_XMAX) set to 60. For the second set, our script finds the mean squared velocity at each energy in bins of 0.005 meV, on up to eight randomly shifted k-meshes.", "BoltzTraP2 interpolated the bands from 213 k-points that symmetry leaves distinct, and misses further points near the edges by about 1 meV. The crystal's lattice planes lie up to 10.8 Å apart, so each k-point near a band edge was put on a line of 12 across the zone, at right angles to those planes. As a check, the sums were repeated with lines of half as many, and with a Fourier series that is smoother from one line to the next, each time with other random shifts. That changes the given tables of Seebeck coefficients and conductivities by 5% or less, with a coefficient's size taken as at least 86 μV/K and at most 500."]}, "run_times": {"this_property": ["r²SCAN+SOC single point with band energies, 3 runs (32 atoms, 24 k-points): from 29 s (bands at 23 k-points) to 81 s (bands at 73 k-points) on 16 vCPUs (AMD EPYC), summing to 2.6 min.", "r²SCAN+SOC single point with band energies (32 atoms, 24 k-points, bands at 127 k-points): 3.4 min on 16 vCPUs (Intel Xeon).", "BoltzTraP2, band interpolation and Boltzmann transport, 3 runs (32 atoms, 26 bands): from 23 s (213 irreducible k-points) to 24 s (141 irreducible k-points) on 4 vCPUs (AMD EPYC), summing to 71 s.", "BoltzTraP2, band interpolation and search for valleys (32 atoms, 26 bands, 92 irreducible k-points): 2 s on 4 vCPUs (Intel Xeon).", "Together these used 1.7 vCPU-hours."]}}